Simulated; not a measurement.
{"formula": "Tl2FeIrO6", "space_group": "R-3", "property": "magnetocrystalline anisotropy and orbital moments", "method": {"name": "r²SCAN with spin–orbit coupling, by second variation with a local stand-in for r²SCAN's exchange–correlation kernel in the spins' response", "program": "dft", "known_error": "On 20 ferromagnetic metals in our tests, given their measured structures and orders, it had the measured easy direction for 15 and the anisotropy constant within a factor of two for 10, but another order can reverse its sign."}, "notes": ["The finest k-mesh has 1,568 points, with 134 empty bands and a smearing of 0.1 eV.", "In the calculated order, spins are opposed in all of the Fe–Fe pairs at 5.44 Å and in none at 5.56 Å. The real crystal's pattern can be another.", "The remaining notes are on the crystal's structure and ground state.", "r²SCAN+U can choose the wrong magnetic order, or give one to a crystal that really has none."], "caution": "The crystal's structure or ground state is in some doubt; see the notes after the results.", "structure": {"cell": {"a": 5.564, "c": 13.173}, "sites": [["Tl", "6c", 0, 0, 0.2443], ["Fe", "3a", 0, 0, 0], ["Ir", "3b", 0, 0, 0.5], ["O", "18f", 0.0018, 0.3979, 0.2489]], "relaxed_in": "r²SCAN+U (U = 2.5 eV on Fe)", "starting_structure": "a calculated one from the Alexandria database"}, "values": {"anisotropy_constant_MJ_per_m3": null}, "ground_state": {"method": "r²SCAN+U", "program": "dft", "energy_above_hull_meV_per_atom": 120, "magnetic_order": "antiferromagnetic"}, "notes_on_the_results": {"notes": ["None of the figures below is given as a value, since it is an oxide or a halide that comes out as a metal, which is often false and then spoils the anisotropy.", "Spin–orbit coupling is added to the collinear state by second variation. In r²SCAN the spin moments within atomic spheres are Fe ±3.82, O ±0.08 μB. This calculation leaves out the U, so its moments and gap differ from the ground state's.", "The spins come out lying in the plane at right angles to c. Along c they cost 0.93 meV per magnetic atom more, so K = −1.27 MJ/m³, to within about 0.02 from the k-points and their smearing.", "Orbital moments within atomic spheres, in second variation, with the spins along c and then along a, and positive where parallel to the atom's spin: Fe 0.025 and 0.029 μB.", "The remaining notes are on the crystal's structure and ground state.", "The crystal comes out as a metal with its U, which suits insulators: a U favours moments, and an order of charges or orbitals that would open a gap can be missed.", "Spin–orbit coupling takes the ground state's density of states at the Fermi level from 0.18 to 0.22 per eV per atom."]}, "run_times": {"this_property": ["r²SCAN single point with force-theorem magnetic anisotropy, 2 runs (20 atoms, 196 k-points, spin-polarised): 90 s and 4.8 min (1,568-point k-mesh for the non-self-consistent bands) on 16 vCPUs (Intel Xeon).", "pymatgen, Ewald sums of magnetic dipoles: 1 s on 4 vCPUs (AMD EPYC).", "Together these used 1.7 vCPU-hours."]}}